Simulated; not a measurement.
{"material": "amorphous SiO₂/largely crystalline HfO₂ with an oxide layer of 75% Li and 25% Na", "family": "dipole layers between amorphous silica and largely crystalline hafnia", "design": {"dopant": "Li", "codopant": "Na", "share": 25}, "added_cations_1e14_per_cm2": {"Li": 5.44, "Na": 1.81}, "method": "Learned potentials made this structure. NEP89 quenched the two films, and PET-MAD relaxed them, and then, with every mass set to 25 u, melted the middle of the stack at 5000 K, held it at 3200 K for 4.5 ps, cooled it to 1400 K in 9 ps and then to 100 K, and relaxed it. r²SCAN at 500 eV (PAW, Γ point, dipole correction) then relaxed it for up to 12 steps, towards 0.12 eV/Å. Atoms tagged 0 stayed where the potentials put them, and those tagged 2 moved as one body. The undoped stacks' and crystalline oxides' values were calculated beforehand in the DFT code, with the same PAW files. A threshold shift is the vacuum step of a blank, which is the same stack with a layer of HfO₂, less this stack's.", "check_against_measurements": "This method missed its check: for six elements, differences between mean shifts were 0.32 V off, where 0.25 was allowed and predicting no change gives 0.44. That supports a large change's direction, and not its size. The other quantities are unchecked. No measured shift was compared for Li. No measured shift was compared for Na.", "limits": "There is no silicon channel, gate metal or fixed charge, and the layer was put at the interface by hand. The potentials have no explicit long-range electrostatics. PET-MAD's energies favour large dipoles more than r²SCAN's do, so it probably exaggerates differences between layers. The slab's free faces can set its gap. The melt's height is fixed by an assumed volume for each oxide, which the added thickness mostly repeats.", "note": "This is one small glass. Its step scatters from glass to glass by 0.6 to 1.2 V, depending on the layer, so only the mean of many is a prediction. A state's shares are as the DFT code divides it among the atoms, and another division would give other shares.", "zero_of_the_shifts": "The blank only adds HfO₂ to HfO₂, which should shift nothing, yet its vacuum step lies 0.26 ± 0.05 V from that of the stack with no layer, for an unknown cause. So the zero of these shifts is unsure by about that much, and those from the blank were mostly more negative than the measured ones.", "threshold_shift_of_all_cells_V": {"mean": -1.028, "standard_error": 0.078, "cells": 127, "mean_from_the_stack_with_no_layer": -0.762}, "r2SCAN": {"vacuum_step_hafnia_less_silica_eV": -0.137, "slab_gap_eV": 3.906, "highest_filled_state_shares": {"O": 0.94, "Si": 0.05, "Hf": 0.0, "Na": 0.0, "Li": 0.01}, "lowest_empty_state_shares": {"O": 0.44, "Si": 0.09, "Hf": 0.44, "Na": 0.01, "Li": 0.01}, "threshold_shift_V": -1.481, "largest_force_left_eV_per_angstrom": 0.377, "dopants": {"Li": {"effective_coordination_number": 3.01, "oxygen_bond_angstrom": 1.951, "share_of_its_oxygens_on_Si": 0.65, "share_of_its_oxygens_on_Hf": 0.47}, "Na": {"effective_coordination_number": 3.9, "oxygen_bond_angstrom": 2.379, "share_of_its_oxygens_on_Si": 1.0, "share_of_its_oxygens_on_Hf": 0.12}}, "Si_O_Si_bridges": 39, "oxygens_on_one_Si": 18, "O_O_bonds": 0}, "structure_from_the_learned_potentials": {"cell_angstrom": [10.5, 10.5, 28.0], "elements": "O O O O O O Si Si O Si Si O Si Si O O O Si O O O O O Si O Si O O O O O O Si O O Si Si Si O Si O O O O Si O O O Si O O Si Si Si O Si O O O Si O Si O O O Si O O O Si O O O Hf O Hf O O Hf O O O O O Hf Hf O O O O O O Hf O Hf O O O O Hf O O O O O O Hf Hf Hf Hf O O Hf O O O Hf Hf O O O Hf O O O Hf Hf Hf O Hf O O O Hf Hf O O Hf O O O O O Hf Na Li Li O O O Li Li Li O Na Li", "tags": "010010110101110000001111100001100101110110010101000011100010001111111111211221122212122212112112111122211112121122222122212122222121121112112111111111111111", "positions_angstrom": [[6.141, 8.973, 7.557], [1.29, 4.137, 13.547], [9.391, 1.949, 9.317], [10.166, 5.298, 6.511], [0.769, 7.749, 10.165], [6.963, 2.756, 8.67], [8.318, 3.19, 9.432], [3.566, 10.089, 13.425], [1.742, 6.793, 5.739], [4.762, 8.931, 10.783], [8.683, 5.002, 7.117], [9.179, 0.442, 11.373], [0.121, 3.27, 14.25], [5.696, 2.888, 16.093], [5.403, 3.307, 6.712], [3.148, 7.397, 7.916], [1.824, 9.548, 8.24], [3.17, 6.574, 6.511], [3.683, 3.306, 8.69], [4.172, 9.455, 9.307], [3.65, 9.135, 12.041], [9.91, 2.366, 13.106], [9.64, 5.799, 11.019], [3.71, 3.263, 10.37], [4.753, 7.252, 10.562], [0.199, 6.823, 6.262], [8.494, 9.266, 6.833], [4.538, 7.1, 5.783], [6.724, 8.22, 5.262], [4.516, 2.086, 11.065], [1.652, 6.674, 14.491], [7.877, 6.436, 6.896], [0.592, 8.653, 8.827], [2.207, 3.201, 10.889], [10.077, 9.801, 9.311], [9.047, 0.401, 9.784], [0.174, 6.994, 11.479], [6.446, 0.607, 14.104], [7.638, 0.006, 9.072], [8.163, 5.212, 11.476], [5.001, 0.454, 13.436], [3.407, 5.007, 6.763], [8.854, 4.558, 8.691], [1.544, 6.255, 12.013], [5.357, 8.448, 6.2], [9.591, 4.307, 14.987], [4.016, 9.436, 6.542], [3.637, 5.421, 13.495], [8.147, 7.855, 6.051], [7.968, 3.675, 6.432], [6.979, 1.038, 6.724], [7.304, 10.127, 7.545], [0.898, 6.94, 15.847], [5.409, 5.82, 10.141], [7.451, 1.263, 13.001], [4.506, 4.257, 7.679], [0.11, 7.644, 7.664], [5.345, 5.358, 8.592], [7.949, 5.394, 13.04], [3.329, 9.028, 7.991], [9.567, 7.525, 5.283], [6.842, 2.643, 7.06], [8.199, 3.632, 10.978], [9.559, 10.38, 13.918], [6.119, 9.574, 11.183], [9.061, 1.008, 12.876], [4.423, 4.746, 10.85], [3.447, 9.272, 14.83], [6.951, 5.871, 10.626], [2.067, 5.545, 13.419], [9.821, 7.865, 12.539], [2.44, 0.727, 13.321], [10.297, 3.523, 22.736], [3.363, 9.146, 16.89], [10.427, 0.108, 18.98], [10.296, 10.214, 21.211], [5.046, 9.096, 20.923], [6.731, 5.341, 19.13], [5.046, 6.509, 18.425], [5.045, 6.374, 20.724], [5.046, 3.844, 20.914], [6.794, 3.524, 22.733], [8.942, 2.44, 17.651], [8.546, 9.099, 20.918], [5.076, 1.049, 18.612], [6.796, 4.962, 21.204], [10.298, 6.33, 22.676], [10.294, 1.08, 22.688], [3.288, 7.711, 18.572], [1.545, 9.094, 20.919], [1.157, 5.586, 16.809], [3.087, 5.181, 19.071], [1.545, 7.622, 22.308], [3.517, 2.38, 18.678], [3.114, 3.877, 17.47], [8.547, 3.849, 20.922], [8.623, 5.375, 16.963], [10.179, 7.621, 18.643], [7.397, 7.348, 15.157], [6.632, 8.853, 16.555], [5.053, 1.123, 20.727], [8.546, 6.376, 20.721], [3.293, 8.77, 22.738], [6.795, 0.097, 19.144], [3.339, 10.37, 19.05], [1.544, 8.047, 16.818], [7.855, 5.389, 15.059], [1.546, 2.375, 22.312], [8.492, 6.414, 18.668], [5.045, 7.623, 22.311], [9.944, 7.523, 15.463], [4.072, 2.924, 15.883], [10.298, 4.96, 21.205], [3.296, 6.327, 22.68], [1.55, 6.371, 20.722], [10.294, 8.771, 22.735], [3.296, 10.208, 21.21], [8.863, 8.543, 14.143], [6.795, 6.33, 22.679], [6.796, 8.772, 22.736], [8.547, 1.128, 20.727], [1.742, 1.152, 18.575], [1.548, 3.842, 20.918], [2.027, 0.24, 16.856], [3.297, 3.521, 22.735], [3.297, 4.96, 21.205], [8.545, 7.626, 22.306], [5.047, 2.376, 22.309], [3.298, 1.079, 22.679], [8.585, 0.727, 18.46], [1.542, 1.122, 20.73], [6.932, 7.676, 18.17], [5.156, 10.239, 17.034], [6.796, 10.214, 21.212], [10.125, 3.883, 17.131], [6.395, 1.656, 15.3], [6.003, 2.54, 17.645], [8.546, 2.376, 22.313], [4.503, 5.26, 17.012], [1.265, 3.041, 17.978], [6.8, 1.081, 22.687], [0.652, 2.545, 15.564], [4.916, 7.715, 16.584], [1.479, 6.707, 18.676], [3.82, 2.948, 13.414], [1.668, 0.95, 15.105], [4.494, 6.069, 15.253], [10.243, 5.06, 19.024], [8.421, 9.83, 17.048], [6.363, 4.216, 15.408], [2.447, 1.481, 11.607], [3.617, 6.405, 11.825], [5.843, 0.89, 11.429], [7.042, 9.68, 14.592], [0.573, 4.157, 9.964], [10.284, 9.093, 17.491]]}, "structure_after_r2SCAN": {"cell_angstrom": [10.5, 10.5, 28.0], "elements": "O O O O O O Si Si O Si Si O Si Si O O O Si O O O O O Si O Si O O O O O O Si O O Si Si Si O Si O O O O Si O O O Si O O Si Si Si O Si O O O Si O Si O O O Si O O O Si O O O Hf O Hf O O Hf O O O O O Hf Hf O O O O O O Hf O Hf O O O O Hf O O O O O O Hf Hf Hf Hf O O Hf O O O Hf Hf O O O Hf O O O Hf Hf Hf O Hf O O O Hf Hf O O Hf O O O O O Hf Na Li Li O O O Li Li Li O Na Li", "tags": "010010110101110000001111100001100101110110010101000011100010001111111111211221122212122212112112111122211112121122222122212122222121121112112111111111111111", "positions_angstrom": [[6.141, 8.973, 7.557], [0.551, 4.123, 13.168], [9.391, 1.949, 9.317], [10.166, 5.298, 6.511], [0.777, 7.734, 10.131], [6.963, 2.756, 8.67], [8.316, 3.193, 9.439], [3.229, 9.947, 13.288], [1.742, 6.793, 5.739], [4.631, 8.8, 10.786], [8.683, 5.002, 7.117], [9.044, 0.389, 11.386], [-0.114, 3.09, 14.234], [5.312, 2.453, 16.01], [5.403, 3.307, 6.712], [3.148, 7.397, 7.916], [1.824, 9.548, 8.24], [3.17, 6.574, 6.511], [3.683, 3.306, 8.69], [4.172, 9.455, 9.307], [3.437, 9.008, 11.92], [9.782, 1.82, 13.438], [9.6, 5.758, 10.883], [3.764, 3.172, 10.359], [4.579, 7.125, 10.562], [0.199, 6.823, 6.262], [8.494, 9.266, 6.833], [4.538, 7.1, 5.783], [6.724, 8.22, 5.262], [4.516, 1.906, 10.929], [1.337, 6.323, 14.503], [7.877, 6.436, 6.896], [0.592, 8.653, 8.827], [2.274, 3.166, 10.921], [10.077, 9.801, 9.311], [9.042, 0.393, 9.799], [0.087, 6.973, 11.387], [6.12, 0.281, 14.023], [7.638, 0.006, 9.072], [8.132, 5.258, 11.408], [4.656, 0.314, 13.375], [3.407, 5.007, 6.763], [8.854, 4.558, 8.691], [1.433, 6.213, 11.938], [5.357, 8.448, 6.2], [9.125, 3.795, 14.997], [4.016, 9.436, 6.542], [3.214, 4.977, 13.428], [8.147, 7.855, 6.051], [7.968, 3.675, 6.432], [6.979, 1.038, 6.724], [7.304, 10.127, 7.545], [0.306, 6.568, 15.686], [5.385, 5.779, 10.143], [7.2, 0.98, 13.002], [4.506, 4.257, 7.679], [0.11, 7.644, 7.664], [5.345, 5.358, 8.592], [7.889, 5.584, 12.963], [3.329, 9.028, 7.991], [9.567, 7.525, 5.283], [6.842, 2.643, 7.06], [8.124, 3.655, 10.982], [9.047, 9.828, 13.879], [6.023, 9.339, 11.248], [8.805, 0.623, 12.97], [4.543, 4.604, 10.878], [2.938, 9.122, 14.65], [6.931, 5.946, 10.569], [1.675, 5.304, 13.297], [9.646, 7.797, 12.367], [2.138, 0.599, 13.065], [9.57, 3.134, 22.554], [2.696, 8.833, 16.726], [9.696, -0.264, 18.795], [9.568, 9.825, 21.029], [4.319, 8.706, 20.741], [6.007, 4.975, 18.937], [4.313, 6.059, 18.216], [4.318, 5.984, 20.542], [4.319, 3.455, 20.732], [6.066, 3.135, 22.552], [8.376, 2.004, 17.332], [7.818, 8.71, 20.736], [4.392, 0.685, 18.441], [6.068, 4.573, 21.022], [9.571, 5.941, 22.494], [9.566, 0.691, 22.506], [2.619, 7.368, 18.379], [0.817, 8.705, 20.737], [0.473, 5.261, 16.703], [2.378, 4.801, 18.811], [0.818, 7.232, 22.126], [2.835, 1.984, 18.302], [2.383, 3.419, 17.018], [7.819, 3.46, 20.74], [7.972, 5.066, 16.849], [9.498, 7.22, 18.483], [6.772, 6.926, 15.032], [5.96, 8.457, 16.344], [4.326, 0.734, 20.545], [7.818, 5.987, 20.539], [2.565, 8.381, 22.556], [6.088, -0.305, 18.986], [2.634, 9.993, 18.853], [0.818, 7.762, 16.627], [7.429, 5.028, 14.965], [0.818, 1.986, 22.13], [7.758, 6.143, 18.521], [4.318, 7.234, 22.129], [9.339, 6.902, 15.112], [3.712, 2.423, 15.709], [9.57, 4.571, 21.023], [2.569, 5.938, 22.498], [0.823, 5.982, 20.54], [9.567, 8.382, 22.553], [2.568, 9.819, 21.028], [8.256, 8.002, 13.834], [6.068, 5.941, 22.497], [6.069, 8.383, 22.554], [7.819, 0.74, 20.545], [1.035, 0.772, 18.392], [0.82, 3.453, 20.736], [1.348, -0.072, 16.635], [2.57, 3.132, 22.553], [2.569, 4.571, 21.023], [7.818, 7.237, 22.124], [4.32, 1.987, 22.127], [2.571, 0.69, 22.497], [7.853, 0.373, 18.269], [0.814, 0.733, 20.548], [6.187, 7.312, 17.987], [4.498, 9.868, 16.876], [6.069, 9.825, 21.03], [9.476, 3.592, 17.188], [6.117, 1.197, 15.332], [5.532, 2.118, 17.588], [7.819, 1.987, 22.131], [3.81, 4.822, 16.758], [0.55, 2.65, 17.915], [6.073, 0.692, 22.505], [0.961, 2.745, 15.385], [4.203, 7.338, 16.372], [0.87, 6.359, 18.514], [3.588, 2.639, 13.336], [1.461, 0.715, 14.899], [3.901, 5.797, 15.144], [9.467, 4.663, 18.912], [7.717, 9.41, 16.937], [5.98, 3.765, 15.259], [2.348, 1.336, 11.384], [3.482, 6.045, 11.822], [5.849, 0.707, 11.268], [6.531, 9.253, 14.381], [0.624, 4.159, 10.042], [9.591, 8.748, 17.386]]}, "run_times": ["melt and quench of 2 cells with the learned potential PET-MAD, 64 runs (156 atoms): 2,222 to 4,991 s each on 4 vCPUs (AMD EPYC, Intel Xeon).", "r²SCAN relaxation, 127 runs (156 atoms): 95 to 758 s each on 16 vCPUs (AMD EPYC, Intel Xeon).", "HSE06 single point, 4 runs (156 atoms): 324 to 595 s each on 16 vCPUs (AMD EPYC, Intel Xeon)."]}